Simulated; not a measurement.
{"formula": "La4N2S3", "space_group": "Pnnm", "property": "large polarons", "method": {"name": "r²SCAN, by Fröhlich's model and Feynman's solution of it, from the band masses, the Born charges and the vibrations at Γ", "program": "dft", "known_error": "In our tests on six simple semiconductors and halides, the electrons' coupling lay within 20% of the value that follows from measurements in five (listed by Devreese, arXiv:cond-mat/0004497) and was half of it in CuCl (whose measured phonon we took from memory), and holes, edges of d or f bands and compounds of Pb, Bi or Po weren't tested."}, "notes": ["Masses are in electron masses, at the polar phonons' energy from each band edge, and α is the Fröhlich coupling. The model leaves out short-range forces, which can trap a carrier whatever its α.", "Here k is in the reciprocal vectors of the cell that is given.", "The remaining notes are on the crystal's structure and ground state.", "The gap in r²SCAN is typically 20 to 30% too narrow, by our tests."], "caution": "Some of these results are doubtful; see the notes after them.", "values": {"electron_frohlich_coupling": 1.93, "electron_polaron_binding_meV": 91, "electron_polaron_mass_m_e": 1.5, "hole_frohlich_coupling": 2.39, "hole_polaron_binding_meV": 114, "hole_polaron_mass_m_e": 2.7, "mean_longitudinal_polar_phonon_meV": 45}, "structure": {"cell": {"a": 6.719, "b": 15.664, "c": 4.087}, "sites": [["La", "4g", 0.2197, 0.4349, 0], ["La", "4g", 0.2713, 0.1555, 0], ["N", "4g", 0.1271, 0.5831, 0], ["S", "2a", 0, 0, 0], ["S", "4g", 0.2892, 0.7985, 0]], "relaxed_in": "r²SCAN", "starting_structure": "a calculated one from the Materials Project"}, "ground_state": {"method": "r²SCAN", "program": "dft", "energy_above_hull_meV_per_atom": 0, "magnetic_order": "none"}, "notes_on_the_results": {"notes": ["ε∞ is 6.32 and ε₀ is 19.3, and 1/ε∞ − 1/ε₀, as a mean over directions, is 0.106. The longitudinal polar modes that screen most lie between 27 and 65 meV.", "Electrons, at Γ: the conductivity mass is 0.99, and α uses ⟨√m⟩² = 1.1. Summed over the polar modes, α is 1.93, and with a mean phonon of 46 meV the length √(ħ/2mω) is 8.9 Å. The polaron is bound by 90.6 meV, and its mass is 1.5. By direction and band, the masses run from about 0.62 to 2.3 or more, so one mass stands for them only roughly.", "Holes, at the zone-boundary point k = (0.5, 0, 0.5): the conductivity mass is 1.3, and α uses ⟨√m⟩² = 1.7, over 2 bands. Summed over the polar modes, α is 2.39, and with a mean phonon of 46 meV the length √(ħ/2mω) is 7.0 Å. The polaron is bound by 114 meV, and its mass is 2.7. With the band's anisotropy, the coupling is taken to add to the polaron's mass as α = 3.42 would in a round band. The bands' mixing, which is left out, would make the polaron heavier. By direction and band, the masses run from about 0.80 to 20 or more, so one mass stands for them only roughly.", "With so narrow a calculated gap, ε∞ and a light band's mass can be far off, and the polarons' values with them."]}, "run_times": {"this_property": ["r²SCAN DFPT Γ-point phonons, permittivity and Born charges with their ground state (18 atoms, 32 k-points, 32-point k-mesh for the density and further k-points of its own for the field's response): 89 s on 16 vCPUs (AMD EPYC).", "r²SCAN single point with band energies, 2 runs (18 atoms, 24 k-points, bands at 56 k-points): 11 to 15 s each on 16 vCPUs (AMD EPYC).", "Together these used 31 vCPU-minutes."]}}